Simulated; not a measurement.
{"material": "amorphous P₂Zn₂O₇ on 4H-SiC", "family": "amorphous insulators on GaN and silicon carbide", "design": {"channel": "4H-SiC", "host": "P", "guest": "Zn", "share": 0.5, "nitrogen": 0}, "what": "one periodic stack of amorphous P₂Zn₂O₇ and 4H-SiC(0001), with two interfaces", "formula": "Zn20C120H24O82P20Si120", "method": "Quenched from the melt with the learned potential PET-MAD, and partly relaxed in r²SCAN with the channel's inner planes held. The barriers use this stack's line-up, HSE06 edges for the channel, and dielectric-dependent PBE0 edges for the vibrating glass. The channel is two mirrored halves, whose backs are capped with hydrogen and face each other across a gap.", "check_against_measurements": {"summary": "Barriers for holes were compared with 18 photoemission values from three groups, mostly of simple oxides on GaN. A change of insulator within one group's values was 0.63 eV off, against 1.03 eV for predicting no change, but among the metal oxides alone it was hardly better than predicting no change. Barriers for electrons failed the same check (1.6 eV off, no better than no change), and oxynitrides, the interface's own dipole and the other properties are unchecked.", "properties": {"barrier for holes": {"bar": "missed, with an error in a change of 0.63 eV, where 0.5 was allowed and predicting no change gives 1.03", "least_change_taken_as_resolved": "0.65 eV"}}, "failed": {"barrier for electrons": "an error in a change of 1.63 eV, against a bar of 0.50 and 1.60 for predicting no change"}}, "known_limit": "Against 12 measured cases on GaN and SiC, ten of this method's conduction edges were within about 0.8 eV, as often high as low. MgO's was about 3 eV too low, and that of an oxide of Al and Ti 1.5 eV too high. So a change in the barrier for electrons between insulators was no better than predicting none.", "caveats": ["By our own rule, a cell is partly crystallised if its cations' strongest Bragg peak is over half a perfect crystal's. Glassy ones have 0.15 to 0.4 of it, and some lie between.", "The hybrid's gaps of these glasses can miss those of real films by about 2 eV either way. Silica's is 9.9 eV against a measured 8.9 (Afanas'ev and Stesmans, 2000), and MgO's barriers on GaN are 2.3 eV for holes and 0.1 for electrons, against a measured 1.2 and 2.8 (Supardan and colleagues, 2019)."], "quench_ps": 14.4, "partly_crystallised": false, "strongest_bragg_peak_of_the_cations": 0.219, "barriers_ev": {"electrons": 0.96, "holes": 3.466}, "r2scan_gap_at_one_k_point_ev": 3.077, "largest_force_left_ev_angstrom": 0.069, "structure_from_learned_potential": {"lattice_angstrom": [[9.228, 5.328, 0.0], [-9.228, 5.328, 0.0], [0.0, 0.0, 48.045]], "sites_fractional": [["Si", 0.9949, 0.4994, 0.5703], ["Si", 0.166, 0.8304, 0.5716], ["Si", 0.9969, 0.9979, 0.5719], ["Si", 0.161, 0.3298, 0.5704], ["Si", 0.3316, 0.6695, 0.5718], ["Si", 0.3273, 0.1648, 0.5705], ["Si", 0.4983, 0.5025, 0.5716], ["Si", 0.666, 0.8336, 0.5695], ["Si", 0.5074, 0.0107, 0.5707], ["Si", 0.6588, 0.3392, 0.5697], ["Si", 0.8347, 0.6657, 0.57], ["Si", 0.8318, 0.1703, 0.5683], ["C", 0.1652, 0.6651, 0.5578], ["C", 0.3347, 0.0001, 0.5585], ["C", 0.1618, 0.1646, 0.5573], ["C", 0.3308, 0.5014, 0.5589], ["C", 0.4989, 0.8374, 0.5583], ["C", 0.4918, 0.3344, 0.557], ["C", 0.6656, 0.6663, 0.5572], ["C", 0.8326, 0.0017, 0.5575], ["C", 0.6665, 0.1733, 0.5567], ["C", 0.8304, 0.4991, 0.5564], ["C", 0.0012, 0.8342, 0.5577], ["C", 0.9988, 0.3348, 0.5569], ["Si", 0.1664, 0.6665, 0.5184], ["Si", 0.3337, 0.9998, 0.5185], ["Si", 0.1656, 0.1661, 0.5182], ["Si", 0.3329, 0.5002, 0.5187], ["Si", 0.4992, 0.8341, 0.5183], ["Si", 0.4984, 0.3339, 0.518], ["Si", 0.6664, 0.666, 0.5181], ["Si", 0.8338, 0.0001, 0.518], ["Si", 0.6662, 0.1677, 0.5176], ["Si", 0.8329, 0.4999, 0.5178], ["Si", 0.0004, 0.8337, 0.5184], ["Si", 0.0, 0.3338, 0.5177], ["C", 0.1667, 0.5, 0.505], ["C", 0.3333, 0.8333, 0.505], ["C", 0.1667, 1.0, 0.505], ["C", 0.3333, 0.3333, 0.505], ["C", 0.5, 0.6667, 0.505], ["C", 0.5, 0.1667, 0.505], ["C", 0.6667, 0.5, 0.505], ["C", 0.8333, 0.8333, 0.505], ["C", 0.6667, 1.0, 0.505], ["C", 0.8333, 0.3333, 0.505], ["C", 0.0, 0.6667, 0.505], ["C", 0.0, 0.1667, 0.505], ["Si", 0.1667, 0.5, 0.4656], ["Si", 0.3333, 0.8333, 0.4656], ["Si", 0.1667, 1.0, 0.4656], ["Si", 0.3333, 0.3333, 0.4656], ["Si", 0.5, 0.6667, 0.4656], ["Si", 0.5, 0.1667, 0.4656], ["Si", 0.6667, 0.5, 0.4656], ["Si", 0.8333, 0.8333, 0.4656], ["Si", 0.6667, 1.0, 0.4656], ["Si", 0.8333, 0.3333, 0.4656], ["Si", 0.0, 0.6667, 0.4656], ["Si", 0.0, 0.1667, 0.4656], ["C", 0.1667, 0.6667, 0.4524], ["C", 0.3333, 0.0, 0.4524], ["C", 0.1667, 0.1667, 0.4524], ["C", 0.3333, 0.5, 0.4524], ["C", 0.5, 0.8333, 0.4524], ["C", 0.5, 0.3333, 0.4524], ["C", 0.6667, 0.6667, 0.4524], ["C", 0.8333, 0.0, 0.4524], ["C", 0.6667, 0.1667, 0.4524], ["C", 0.8333, 0.5, 0.4524], ["C", 0.0, 0.8333, 0.4524], ["C", 0.0, 0.3333, 0.4524], ["Si", 0.1667, 0.6667, 0.4132], ["Si", 0.3333, 0.0, 0.4132], ["Si", 0.1667, 0.1667, 0.4132], ["Si", 0.3333, 0.5, 0.4132], ["Si", 0.5, 0.8333, 0.4132], ["Si", 0.5, 0.3333, 0.4132], ["Si", 0.6667, 0.6667, 0.4132], ["Si", 0.8333, 0.0, 0.4132], ["Si", 0.6667, 0.1667, 0.4132], ["Si", 0.8333, 0.5, 0.4132], ["Si", 0.0, 0.8333, 0.4132], ["Si", 0.0, 0.3333, 0.4132], ["C", 1.0, 0.5, 0.4002], ["C", 0.1667, 0.8333, 0.4002], ["C", 0.0, 0.0, 0.4002], ["C", 0.1667, 0.3333, 0.4002], ["C", 0.3333, 0.6667, 0.4002], ["C", 0.3333, 0.1667, 0.4002], ["C", 0.5, 0.5, 0.4002], ["C", 0.6667, 0.8333, 0.4002], ["C", 0.5, 1.0, 0.4002], ["C", 0.6667, 0.3333, 0.4002], ["C", 0.8333, 0.6667, 0.4002], ["C", 0.8333, 0.1667, 0.4002], ["Si", 1.0, 0.5, 0.3608], ["Si", 0.1667, 0.8333, 0.3608], ["Si", 0.0, 0.0, 0.3608], ["Si", 0.1667, 0.3333, 0.3608], ["Si", 0.3333, 0.6667, 0.3608], ["Si", 0.3333, 0.1667, 0.3608], ["Si", 0.5, 0.5, 0.3608], ["Si", 0.6667, 0.8333, 0.3608], ["Si", 0.5, 1.0, 0.3608], ["Si", 0.6667, 0.3333, 0.3608], ["Si", 0.8333, 0.6667, 0.3608], ["Si", 0.8333, 0.1667, 0.3608], ["C", 0.1667, 0.6667, 0.3476], ["C", 0.3333, 0.0, 0.3476], ["C", 0.1667, 0.1667, 0.3476], ["C", 0.3333, 0.5, 0.3476], ["C", 0.5, 0.8333, 0.3476], ["C", 0.5, 0.3333, 0.3476], ["C", 0.6667, 0.6667, 0.3476], ["C", 0.8333, 0.0, 0.3476], ["C", 0.6667, 0.1667, 0.3476], ["C", 0.8333, 0.5, 0.3476], ["C", 0.0, 0.8333, 0.3476], ["C", 0.0, 0.3333, 0.3476], ["H", 0.1667, 0.6667, 0.3254], ["H", 0.3333, 0.0, 0.3254], ["H", 0.1667, 0.1667, 0.3254], ["H", 0.3333, 0.5, 0.3254], ["H", 0.5, 0.8333, 0.3254], ["H", 0.5, 0.3333, 0.3254], ["H", 0.6667, 0.6667, 0.3254], ["H", 0.8333, 0.0, 0.3254], ["H", 0.6667, 0.1667, 0.3254], ["H", 0.8333, 0.5, 0.3254], ["H", 0.0, 0.8333, 0.3254], ["H", 0.0, 0.3333, 0.3254], ["Si", 0.0049, 0.5087, 0.0024], ["Si", 0.1688, 0.8364, 0.0027], ["Si", 0.0092, 0.0035, 0.0007], ["Si", 0.1638, 0.3346, 0.0008], ["Si", 0.3338, 0.671, 0.0012], ["Si", 0.3366, 0.1708, 0.9997], ["Si", 0.5015, 0.5057, 0.9997], ["Si", 0.6762, 0.8394, 0.9968], ["Si", 0.5, 0.0004, 0.9973], ["Si", 0.6703, 0.3389, 0.9985], ["Si", 0.8351, 0.6677, 0.9999], ["Si", 0.8399, 0.1734, 0.999], ["C", 0.1706, 0.6714, 0.0155], ["C", 0.3365, 0.0039, 0.013], ["C", 0.1716, 0.1728, 0.0136], ["C", 0.3326, 0.5021, 0.0125], ["C", 0.5054, 0.8361, 0.0112], ["C", 0.5041, 0.3387, 0.0122], ["C", 0.6684, 0.6709, 0.0124], ["C", 0.839, 0.0056, 0.0119], ["C", 0.6691, 0.1694, 0.0108], ["C", 0.8346, 0.5011, 0.0132], ["C", 0.0013, 0.8339, 0.0142], ["C", 0.0011, 0.3385, 0.0136], ["Si", 0.1674, 0.6675, 0.0537], ["Si", 0.3342, 0.0008, 0.0523], ["Si", 0.1676, 0.1677, 0.0526], ["Si", 0.3333, 0.5003, 0.0524], ["Si", 0.5016, 0.8342, 0.0515], ["Si", 0.5012, 0.3345, 0.052], ["Si", 0.6669, 0.6679, 0.0518], ["Si", 0.8337, 0.0007, 0.0517], ["Si", 0.667, 0.167, 0.0514], ["Si", 0.8329, 0.4997, 0.0525], ["Si", 0.9999, 0.8333, 0.0529], ["Si", 0.9998, 0.3336, 0.0528], ["C", 0.1667, 0.5, 0.0654], ["C", 0.3333, 0.8333, 0.0654], ["C", 0.1667, 1.0, 0.0654], ["C", 0.3333, 0.3333, 0.0654], ["C", 0.5, 0.6667, 0.0654], ["C", 0.5, 0.1667, 0.0654], ["C", 0.6667, 0.5, 0.0654], ["C", 0.8333, 0.8333, 0.0654], ["C", 0.6667, 1.0, 0.0654], ["C", 0.8333, 0.3333, 0.0654], ["C", 0.0, 0.6667, 0.0654], ["C", 0.0, 0.1667, 0.0654], ["Si", 0.1667, 0.5, 0.1048], ["Si", 0.3333, 0.8333, 0.1048], ["Si", 0.1667, 1.0, 0.1048], ["Si", 0.3333, 0.3333, 0.1048], ["Si", 0.5, 0.6667, 0.1048], ["Si", 0.5, 0.1667, 0.1048], ["Si", 0.6667, 0.5, 0.1048], ["Si", 0.8333, 0.8333, 0.1048], ["Si", 0.6667, 1.0, 0.1048], ["Si", 0.8333, 0.3333, 0.1048], ["Si", 0.0, 0.6667, 0.1048], ["Si", 0.0, 0.1667, 0.1048], ["C", 0.1667, 0.6667, 0.1179], ["C", 0.3333, 0.0, 0.1179], ["C", 0.1667, 0.1667, 0.1179], ["C", 0.3333, 0.5, 0.1179], ["C", 0.5, 0.8333, 0.1179], ["C", 0.5, 0.3333, 0.1179], ["C", 0.6667, 0.6667, 0.1179], ["C", 0.8333, 0.0, 0.1179], ["C", 0.6667, 0.1667, 0.1179], ["C", 0.8333, 0.5, 0.1179], ["C", 0.0, 0.8333, 0.1179], ["C", 0.0, 0.3333, 0.1179], ["Si", 0.1667, 0.6667, 0.1572], ["Si", 0.3333, 0.0, 0.1572], ["Si", 0.1667, 0.1667, 0.1572], ["Si", 0.3333, 0.5, 0.1572], ["Si", 0.5, 0.8333, 0.1572], ["Si", 0.5, 0.3333, 0.1572], ["Si", 0.6667, 0.6667, 0.1572], ["Si", 0.8333, 0.0, 0.1572], ["Si", 0.6667, 0.1667, 0.1572], ["Si", 0.8333, 0.5, 0.1572], ["Si", 0.0, 0.8333, 0.1572], ["Si", 0.0, 0.3333, 0.1572], ["C", 1.0, 0.5, 0.1702], ["C", 0.1667, 0.8333, 0.1702], ["C", 0.0, 0.0, 0.1702], ["C", 0.1667, 0.3333, 0.1702], ["C", 0.3333, 0.6667, 0.1702], ["C", 0.3333, 0.1667, 0.1702], ["C", 0.5, 0.5, 0.1702], ["C", 0.6667, 0.8333, 0.1702], ["C", 0.5, 1.0, 0.1702], ["C", 0.6667, 0.3333, 0.1702], ["C", 0.8333, 0.6667, 0.1702], ["C", 0.8333, 0.1667, 0.1702], ["Si", 1.0, 0.5, 0.2096], ["Si", 0.1667, 0.8333, 0.2096], ["Si", 0.0, 0.0, 0.2096], ["Si", 0.1667, 0.3333, 0.2096], ["Si", 0.3333, 0.6667, 0.2096], ["Si", 0.3333, 0.1667, 0.2096], ["Si", 0.5, 0.5, 0.2096], ["Si", 0.6667, 0.8333, 0.2096], ["Si", 0.5, 1.0, 0.2096], ["Si", 0.6667, 0.3333, 0.2096], ["Si", 0.8333, 0.6667, 0.2096], ["Si", 0.8333, 0.1667, 0.2096], ["C", 0.1667, 0.6667, 0.2228], ["C", 0.3333, 0.0, 0.2228], ["C", 0.1667, 0.1667, 0.2228], ["C", 0.3333, 0.5, 0.2228], ["C", 0.5, 0.8333, 0.2228], ["C", 0.5, 0.3333, 0.2228], ["C", 0.6667, 0.6667, 0.2228], ["C", 0.8333, 0.0, 0.2228], ["C", 0.6667, 0.1667, 0.2228], ["C", 0.8333, 0.5, 0.2228], ["C", 0.0, 0.8333, 0.2228], ["C", 0.0, 0.3333, 0.2228], ["H", 0.1667, 0.6667, 0.245], ["H", 0.3333, 0.0, 0.245], ["H", 0.1667, 0.1667, 0.245], ["H", 0.3333, 0.5, 0.245], ["H", 0.5, 0.8333, 0.245], ["H", 0.5, 0.3333, 0.245], ["H", 0.6667, 0.6667, 0.245], ["H", 0.8333, 0.0, 0.245], ["H", 0.6667, 0.1667, 0.245], ["H", 0.8333, 0.5, 0.245], ["H", 0.0, 0.8333, 0.245], ["H", 0.0, 0.3333, 0.245], ["O", 0.2107, 0.8615, 0.732], ["O", 0.0378, 0.0034, 0.968], ["O", 0.4671, 0.7374, 0.6599], ["O", 0.3047, 0.4096, 0.7416], ["Zn", 0.0057, 0.9042, 0.8172], ["O", 0.0218, 0.333, 0.8177], ["Zn", 0.1412, 0.642, 0.6278], ["P", 0.9481, 0.709, 0.6676], ["O", 0.0693, 0.1177, 0.8151], ["O", 0.9648, 0.8167, 0.9106], ["O", 0.5623, 0.2273, 0.919], ["O", 0.8255, 0.1779, 0.6028], ["O", 0.917, 0.1368, 0.8538], ["O", 0.713, 0.4938, 0.719], ["Zn", 0.4152, 0.4465, 0.777], ["O", 0.5134, 0.6425, 0.9197], ["Zn", 0.1573, 0.9731, 0.6261], ["Zn", 0.3691, 0.913, 0.8115], ["O", 0.7288, 0.2622, 0.6422], ["O", 0.9878, 0.8537, 0.6545], ["O", 0.3429, 0.3727, 0.9237], ["O", 0.5467, 0.598, 0.6879], ["O", 0.4033, 0.2654, 0.7865], ["P", 0.1353, 0.7482, 0.8527], ["Zn", 0.4117, 0.0766, 0.9405], ["O", 0.077, 0.3545, 0.7678], ["O", 0.0246, 0.3805, 0.9254], ["Zn", 0.3731, 0.5574, 0.6379], ["P", 0.6954, 0.0125, 0.7826], ["Zn", 0.6621, 0.9849, 0.7258], ["O", 0.4897, 0.2737, 0.6682], ["O", 0.1526, 0.4633, 0.6453], ["O", 0.0216, 0.1836, 0.6494], ["Zn", 0.516, 0.8489, 0.625], ["O", 0.3157, 0.1542, 0.604], ["O", 0.8369, 0.6607, 0.9669], ["Zn", 0.8824, 0.9818, 0.6398], ["O", 0.0318, 0.5403, 0.9681], ["O", 0.337, 0.6803, 0.6067], ["P", 0.6008, 0.7495, 0.6767], ["Zn", 0.69, 0.6757, 0.6214], ["O", 0.8671, 0.2015, 0.9643], ["O", 0.1235, 0.5835, 0.7915], ["O", 0.8214, 0.0821, 0.805], ["O", 0.4903, 0.9924, 0.9641], ["O", 0.6909, 0.8729, 0.7691], ["O", 0.31, 0.022, 0.6544], ["P", 0.1433, 0.319, 0.6372], ["O", 0.7357, 0.112, 0.7578], ["O", 0.3023, 0.669, 0.9666], ["O", 0.7036, 0.8515, 0.9632], ["O", 0.463, 0.9068, 0.7345], ["Zn", 0.2033, 0.1792, 0.94], ["O", 0.2421, 0.1431, 0.692], ["P", 0.1676, 0.6754, 0.9552], ["O", 0.2615, 0.9943, 0.7961], ["Zn", 0.6685, 0.8347, 0.9244], ["Zn", 0.0052, 0.5231, 0.9036], ["O", 0.0408, 0.7595, 0.8309], ["O", 0.6376, 0.3464, 0.6029], ["O", 0.9248, 0.7289, 0.7005], ["Zn", 0.1251, 0.6712, 0.7523], ["O", 0.2858, 0.4763, 0.8024], ["O", 0.17, 0.821, 0.6053], ["O", 0.6085, 0.6119, 0.7797], ["P", 0.9664, 0.168, 0.8221], ["O", 0.047, 0.032, 0.8799], ["O", 0.5588, 0.9689, 0.7982], ["O", 0.6162, 0.484, 0.9268], ["O", 0.6998, 0.0164, 0.6433], ["O", 0.0662, 0.6056, 0.8677], ["O", 0.4859, 0.5149, 0.9659], ["O", 0.0655, 0.2793, 0.7187], ["O", 0.1395, 0.3256, 0.9663], ["O", 0.1705, 0.8129, 0.9679], ["O", 0.1738, 0.5506, 0.7308], ["O", 0.8324, 0.652, 0.6036], ["P", 0.3684, 0.9718, 0.73], ["O", 0.1729, 0.0946, 0.7591], ["P", 0.359, 0.1258, 0.6783], ["O", 0.7974, 0.5751, 0.6587], ["O", 0.5506, 0.0405, 0.6068], ["P", 0.1592, 0.4065, 0.7374], ["P", 0.0048, 0.2629, 0.9443], ["O", 0.1661, 0.8776, 0.8754], ["Zn", 0.1774, 0.1826, 0.7247], ["O", 0.1396, 0.3143, 0.6042], ["P", 0.3063, 0.1172, 0.7746], ["P", 0.7056, 0.1358, 0.6254], ["Zn", 0.8138, 0.465, 0.6251], ["P", 0.8369, 0.6387, 0.7271], ["O", 0.4234, 0.0627, 0.7017], ["O", 0.8483, 0.8762, 0.8465], ["O", 0.501, 0.5101, 0.6067], ["Zn", 0.4558, 0.3096, 0.6261], ["O", 0.2891, 0.7966, 0.8427], ["O", 0.1652, 0.6849, 0.9246], ["O", 0.223, 0.0348, 0.9157], ["O", 0.8152, 0.4447, 0.9182], ["O", 0.7751, 0.7403, 0.739], ["O", 0.7222, 0.787, 0.655], ["Zn", 0.9136, 0.8348, 0.9481], ["P", 0.1396, 0.4522, 0.7947], ["P", 0.7381, 0.7496, 0.7711], ["O", 0.8736, 0.8125, 0.7873], ["O", 0.6614, 0.8269, 0.6031], ["P", 0.4798, 0.5008, 0.9332], ["O", 0.7799, 0.9518, 0.8925], ["O", 0.9951, 0.9904, 0.6056], ["Zn", 0.6162, 0.4629, 0.6843], ["O", 0.9317, 0.6323, 0.749], ["O", 0.009, 0.1429, 0.9288], ["O", 0.298, 0.3474, 0.6448], ["O", 0.9856, 0.4981, 0.6041], ["O", 0.6635, 0.8718, 0.6976], ["P", 0.0989, 0.9349, 0.8968], ["O", 0.3416, 0.1743, 0.9662], ["P", 0.6707, 0.3709, 0.9314], ["O", 0.6749, 0.3501, 0.964], ["O", 0.0636, 0.6688, 0.6633], ["O", 0.4102, 0.0977, 0.7521], ["P", 0.8855, 0.984, 0.8692]]}, "structure_after_r2scan": {"lattice_angstrom": [[9.228, 5.328, 0.0], [-9.228, 5.328, 0.0], [0.0, 0.0, 48.045]], "sites_fractional": [["Si", 0.9955, 0.4962, 0.5701], ["Si", 0.1658, 0.8269, 0.5712], ["Si", 0.9966, 0.9944, 0.5715], ["Si", 0.1606, 0.3259, 0.5703], ["Si", 0.3309, 0.6661, 0.5714], ["Si", 0.3265, 0.1608, 0.5702], ["Si", 0.4973, 0.4986, 0.5712], ["Si", 0.6658, 0.8306, 0.5694], ["Si", 0.5067, 0.007, 0.5705], ["Si", 0.6586, 0.3355, 0.5696], ["Si", 0.8354, 0.6628, 0.5698], ["Si", 0.8315, 0.1664, 0.5684], ["C", 0.1649, 0.6622, 0.5575], ["C", 0.3344, 0.9971, 0.5583], ["C", 0.1616, 0.1618, 0.5572], ["C", 0.3299, 0.4979, 0.5589], ["C", 0.4986, 0.8343, 0.5583], ["C", 0.4918, 0.331, 0.557], ["C", 0.6657, 0.6635, 0.5573], ["C", 0.832, 0.9987, 0.5574], ["C", 0.6666, 0.1703, 0.5568], ["C", 0.8304, 0.496, 0.5565], ["C", 0.001, 0.8314, 0.5575], ["C", 0.9986, 0.3313, 0.557], ["Si", 0.1664, 0.6659, 0.5182], ["Si", 0.3337, 0.9992, 0.5184], ["Si", 0.1655, 0.1655, 0.5181], ["Si", 0.3326, 0.4994, 0.5186], ["Si", 0.4992, 0.8337, 0.5183], ["Si", 0.4982, 0.3333, 0.518], ["Si", 0.6665, 0.6656, 0.5181], ["Si", 0.8338, 0.9997, 0.518], ["Si", 0.6663, 0.1674, 0.5176], ["Si", 0.8329, 0.4992, 0.5177], ["Si", 0.0005, 0.8332, 0.5183], ["Si", 0.9999, 0.3331, 0.5178], ["C", 0.1667, 0.5, 0.505], ["C", 0.3333, 0.8333, 0.505], ["C", 0.1667, 1.0, 0.505], ["C", 0.3333, 0.3333, 0.505], ["C", 0.5, 0.6667, 0.505], ["C", 0.5, 0.1667, 0.505], ["C", 0.6667, 0.5, 0.505], ["C", 0.8333, 0.8333, 0.505], ["C", 0.6667, 1.0, 0.505], ["C", 0.8333, 0.3333, 0.505], ["C", 0.0, 0.6667, 0.505], ["C", 0.0, 0.1667, 0.505], ["Si", 0.1667, 0.5, 0.4656], ["Si", 0.3333, 0.8333, 0.4656], ["Si", 0.1667, 1.0, 0.4656], ["Si", 0.3333, 0.3333, 0.4656], ["Si", 0.5, 0.6667, 0.4656], ["Si", 0.5, 0.1667, 0.4656], ["Si", 0.6667, 0.5, 0.4656], ["Si", 0.8333, 0.8333, 0.4656], ["Si", 0.6667, 1.0, 0.4656], ["Si", 0.8333, 0.3333, 0.4656], ["Si", 0.0, 0.6667, 0.4656], ["Si", 0.0, 0.1667, 0.4656], ["C", 0.1667, 0.6667, 0.4524], ["C", 0.3333, 0.0, 0.4524], ["C", 0.1667, 0.1667, 0.4524], ["C", 0.3333, 0.5, 0.4524], ["C", 0.5, 0.8333, 0.4524], ["C", 0.5, 0.3333, 0.4524], ["C", 0.6667, 0.6667, 0.4524], ["C", 0.8333, 0.0, 0.4524], ["C", 0.6667, 0.1667, 0.4524], ["C", 0.8333, 0.5, 0.4524], ["C", 0.0, 0.8333, 0.4524], ["C", 0.0, 0.3333, 0.4524], ["Si", 0.1667, 0.6667, 0.4132], ["Si", 0.3333, 0.0, 0.4132], ["Si", 0.1667, 0.1667, 0.4132], ["Si", 0.3333, 0.5, 0.4132], ["Si", 0.5, 0.8333, 0.4132], ["Si", 0.5, 0.3333, 0.4132], ["Si", 0.6667, 0.6667, 0.4132], ["Si", 0.8333, 0.0, 0.4132], ["Si", 0.6667, 0.1667, 0.4132], ["Si", 0.8333, 0.5, 0.4132], ["Si", 0.0, 0.8333, 0.4132], ["Si", 0.0, 0.3333, 0.4132], ["C", 1.0, 0.5, 0.4002], ["C", 0.1667, 0.8333, 0.4002], ["C", 0.0, 0.0, 0.4002], ["C", 0.1667, 0.3333, 0.4002], ["C", 0.3333, 0.6667, 0.4002], ["C", 0.3333, 0.1667, 0.4002], ["C", 0.5, 0.5, 0.4002], ["C", 0.6667, 0.8333, 0.4002], ["C", 0.5, 1.0, 0.4002], ["C", 0.6667, 0.3333, 0.4002], ["C", 0.8333, 0.6667, 0.4002], ["C", 0.8333, 0.1667, 0.4002], ["Si", 1.0, 0.5, 0.3608], ["Si", 0.1667, 0.8333, 0.3608], ["Si", 0.0, 0.0, 0.3608], ["Si", 0.1667, 0.3333, 0.3608], ["Si", 0.3333, 0.6667, 0.3608], ["Si", 0.3333, 0.1667, 0.3608], ["Si", 0.5, 0.5, 0.3608], ["Si", 0.6667, 0.8333, 0.3608], ["Si", 0.5, 1.0, 0.3608], ["Si", 0.6667, 0.3333, 0.3608], ["Si", 0.8333, 0.6667, 0.3608], ["Si", 0.8333, 0.1667, 0.3608], ["C", 0.1667, 0.6667, 0.3476], ["C", 0.3333, 0.0, 0.3476], ["C", 0.1667, 0.1667, 0.3476], ["C", 0.3333, 0.5, 0.3476], ["C", 0.5, 0.8333, 0.3476], ["C", 0.5, 0.3333, 0.3476], ["C", 0.6667, 0.6667, 0.3476], ["C", 0.8333, 0.0, 0.3476], ["C", 0.6667, 0.1667, 0.3476], ["C", 0.8333, 0.5, 0.3476], ["C", 0.0, 0.8333, 0.3476], ["C", 0.0, 0.3333, 0.3476], ["H", 0.1667, 0.6667, 0.3254], ["H", 0.3333, 0.0, 0.3254], ["H", 0.1667, 0.1667, 0.3254], ["H", 0.3333, 0.5, 0.3254], ["H", 0.5, 0.8333, 0.3254], ["H", 0.5, 0.3333, 0.3254], ["H", 0.6667, 0.6667, 0.3254], ["H", 0.8333, 0.0, 0.3254], ["H", 0.6667, 0.1667, 0.3254], ["H", 0.8333, 0.5, 0.3254], ["H", 0.0, 0.8333, 0.3254], ["H", 0.0, 0.3333, 0.3254], ["Si", 0.0037, 0.5062, 0.0025], ["Si", 0.1677, 0.834, 0.0028], ["Si", 0.0067, 0.0002, 0.0004], ["Si", 0.1627, 0.3323, 0.0009], ["Si", 0.3335, 0.6693, 0.0018], ["Si", 0.3352, 0.1682, 0.9997], ["Si", 0.4996, 0.5027, 0.9998], ["Si", 0.6723, 0.8371, 0.9977], ["Si", 0.499, 0.998, 0.9978], ["Si", 0.6693, 0.3367, 0.9987], ["Si", 0.8318, 0.6652, 1.0], ["Si", 0.8386, 0.1704, 0.999], ["C", 0.1693, 0.6693, 0.0155], ["C", 0.335, 0.0018, 0.013], ["C", 0.1698, 0.1701, 0.0133], ["C", 0.3315, 0.4999, 0.0125], ["C", 0.5033, 0.8345, 0.0121], ["C", 0.503, 0.3365, 0.0121], ["C", 0.666, 0.668, 0.0125], ["C", 0.838, 0.0036, 0.012], ["C", 0.6684, 0.1677, 0.0108], ["C", 0.8336, 0.4994, 0.0131], ["C", 0.9996, 0.8314, 0.0139], ["C", 0.0001, 0.3365, 0.0135], ["Si", 0.1671, 0.6672, 0.0537], ["Si", 0.3338, 0.0004, 0.0523], ["Si", 0.1672, 0.1672, 0.0524], ["Si", 0.333, 0.4998, 0.0524], ["Si", 0.501, 0.8338, 0.0518], ["Si", 0.5009, 0.3341, 0.0519], ["Si", 0.6664, 0.6671, 0.0519], ["Si", 0.8339, 0.0005, 0.0517], ["Si", 0.667, 0.1667, 0.0514], ["Si", 0.8328, 0.4995, 0.0524], ["Si", 0.9995, 0.8328, 0.0527], ["Si", 0.9995, 0.3334, 0.0527], ["C", 0.1667, 0.5, 0.0654], ["C", 0.3333, 0.8333, 0.0654], ["C", 0.1667, 1.0, 0.0654], ["C", 0.3333, 0.3333, 0.0654], ["C", 0.5, 0.6667, 0.0654], ["C", 0.5, 0.1667, 0.0654], ["C", 0.6667, 0.5, 0.0654], ["C", 0.8333, 0.8333, 0.0654], ["C", 0.6667, 1.0, 0.0654], ["C", 0.8333, 0.3333, 0.0654], ["C", 0.0, 0.6667, 0.0654], ["C", 0.0, 0.1667, 0.0654], ["Si", 0.1667, 0.5, 0.1048], ["Si", 0.3333, 0.8333, 0.1048], ["Si", 0.1667, 1.0, 0.1048], ["Si", 0.3333, 0.3333, 0.1048], ["Si", 0.5, 0.6667, 0.1048], ["Si", 0.5, 0.1667, 0.1048], ["Si", 0.6667, 0.5, 0.1048], ["Si", 0.8333, 0.8333, 0.1048], ["Si", 0.6667, 1.0, 0.1048], ["Si", 0.8333, 0.3333, 0.1048], ["Si", 0.0, 0.6667, 0.1048], ["Si", 0.0, 0.1667, 0.1048], ["C", 0.1667, 0.6667, 0.1179], ["C", 0.3333, 0.0, 0.1179], ["C", 0.1667, 0.1667, 0.1179], ["C", 0.3333, 0.5, 0.1179], ["C", 0.5, 0.8333, 0.1179], ["C", 0.5, 0.3333, 0.1179], ["C", 0.6667, 0.6667, 0.1179], ["C", 0.8333, 0.0, 0.1179], ["C", 0.6667, 0.1667, 0.1179], ["C", 0.8333, 0.5, 0.1179], ["C", 0.0, 0.8333, 0.1179], ["C", 0.0, 0.3333, 0.1179], ["Si", 0.1667, 0.6667, 0.1572], ["Si", 0.3333, 0.0, 0.1572], ["Si", 0.1667, 0.1667, 0.1572], ["Si", 0.3333, 0.5, 0.1572], ["Si", 0.5, 0.8333, 0.1572], ["Si", 0.5, 0.3333, 0.1572], ["Si", 0.6667, 0.6667, 0.1572], ["Si", 0.8333, 0.0, 0.1572], ["Si", 0.6667, 0.1667, 0.1572], ["Si", 0.8333, 0.5, 0.1572], ["Si", 0.0, 0.8333, 0.1572], ["Si", 0.0, 0.3333, 0.1572], ["C", 1.0, 0.5, 0.1702], ["C", 0.1667, 0.8333, 0.1702], ["C", 0.0, 0.0, 0.1702], ["C", 0.1667, 0.3333, 0.1702], ["C", 0.3333, 0.6667, 0.1702], ["C", 0.3333, 0.1667, 0.1702], ["C", 0.5, 0.5, 0.1702], ["C", 0.6667, 0.8333, 0.1702], ["C", 0.5, 1.0, 0.1702], ["C", 0.6667, 0.3333, 0.1702], ["C", 0.8333, 0.6667, 0.1702], ["C", 0.8333, 0.1667, 0.1702], ["Si", 1.0, 0.5, 0.2096], ["Si", 0.1667, 0.8333, 0.2096], ["Si", 0.0, 0.0, 0.2096], ["Si", 0.1667, 0.3333, 0.2096], ["Si", 0.3333, 0.6667, 0.2096], ["Si", 0.3333, 0.1667, 0.2096], ["Si", 0.5, 0.5, 0.2096], ["Si", 0.6667, 0.8333, 0.2096], ["Si", 0.5, 1.0, 0.2096], ["Si", 0.6667, 0.3333, 0.2096], ["Si", 0.8333, 0.6667, 0.2096], ["Si", 0.8333, 0.1667, 0.2096], ["C", 0.1667, 0.6667, 0.2228], ["C", 0.3333, 0.0, 0.2228], ["C", 0.1667, 0.1667, 0.2228], ["C", 0.3333, 0.5, 0.2228], ["C", 0.5, 0.8333, 0.2228], ["C", 0.5, 0.3333, 0.2228], ["C", 0.6667, 0.6667, 0.2228], ["C", 0.8333, 0.0, 0.2228], ["C", 0.6667, 0.1667, 0.2228], ["C", 0.8333, 0.5, 0.2228], ["C", 0.0, 0.8333, 0.2228], ["C", 0.0, 0.3333, 0.2228], ["H", 0.1667, 0.6667, 0.245], ["H", 0.3333, 0.0, 0.245], ["H", 0.1667, 0.1667, 0.245], ["H", 0.3333, 0.5, 0.245], ["H", 0.5, 0.8333, 0.245], ["H", 0.5, 0.3333, 0.245], ["H", 0.6667, 0.6667, 0.245], ["H", 0.8333, 0.0, 0.245], ["H", 0.6667, 0.1667, 0.245], ["H", 0.8333, 0.5, 0.245], ["H", 0.0, 0.8333, 0.245], ["H", 0.0, 0.3333, 0.245], ["O", 0.2175, 0.8248, 0.7289], ["O", 0.0366, 0.9977, 0.9675], ["O", 0.4673, 0.7199, 0.6587], ["O", 0.3021, 0.37, 0.7414], ["Zn", 0.9834, 0.8601, 0.8201], ["O", 0.0147, 0.2911, 0.8169], ["Zn", 0.1446, 0.6365, 0.6275], ["P", 0.9531, 0.698, 0.6676], ["O", 0.0673, 0.0777, 0.8166], ["O", 0.9834, 0.7963, 0.9103], ["O", 0.5665, 0.2236, 0.9189], ["O", 0.8244, 0.1691, 0.6031], ["O", 0.9142, 0.1038, 0.8544], ["O", 0.7172, 0.4738, 0.718], ["Zn", 0.4056, 0.3997, 0.7775], ["O", 0.509, 0.6338, 0.9198], ["Zn", 0.1536, 0.9634, 0.6254], ["Zn", 0.3758, 0.8852, 0.8108], ["O", 0.73, 0.256, 0.6421], ["O", 0.9907, 0.8424, 0.655], ["O", 0.3408, 0.3635, 0.9232], ["O", 0.5428, 0.5658, 0.6824], ["O", 0.3851, 0.2152, 0.7864], ["P", 0.151, 0.7351, 0.8533], ["Zn", 0.417, 0.0759, 0.9413], ["O", 0.074, 0.3137, 0.7673], ["O", 0.0211, 0.3731, 0.9255], ["Zn", 0.373, 0.5431, 0.6354], ["P", 0.6978, 0.9703, 0.783], ["Zn", 0.6683, 0.9568, 0.7247], ["O", 0.4904, 0.2497, 0.668], ["O", 0.1564, 0.4524, 0.6454], ["O", 0.0202, 0.1725, 0.6491], ["Zn", 0.5129, 0.8405, 0.6249], ["O", 0.3136, 0.1468, 0.6037], ["O", 0.8298, 0.6562, 0.9668], ["Zn", 0.8774, 0.9736, 0.6384], ["O", 0.0323, 0.5374, 0.968], ["O", 0.3358, 0.6744, 0.6064], ["P", 0.5974, 0.7229, 0.6749], ["Zn", 0.6902, 0.6691, 0.6202], ["O", 0.8669, 0.1951, 0.9642], ["O", 0.1138, 0.5404, 0.791], ["O", 0.8184, 0.0332, 0.8065], ["O", 0.4881, 0.9867, 0.9646], ["O", 0.6639, 0.8114, 0.7749], ["O", 0.3128, 0.0019, 0.6518], ["P", 0.1444, 0.3072, 0.6372], ["O", 0.7617, 0.0614, 0.7574], ["O", 0.3037, 0.6677, 0.9671], ["O", 0.6904, 0.8496, 0.9645], ["O", 0.4757, 0.8954, 0.7356], ["Zn", 0.2025, 0.1715, 0.9397], ["O", 0.2464, 0.1082, 0.6923], ["P", 0.1694, 0.6719, 0.9555], ["O", 0.2637, 0.9422, 0.79], ["Zn", 0.6651, 0.8226, 0.9269], ["Zn", 0.0061, 0.518, 0.9047], ["O", 0.0592, 0.7439, 0.8305], ["O", 0.6377, 0.3425, 0.603], ["O", 0.9256, 0.7145, 0.7008], ["Zn", 0.1266, 0.6387, 0.7508], ["O", 0.2793, 0.4368, 0.8022], ["O", 0.1691, 0.814, 0.6049], ["O", 0.604, 0.5552, 0.7783], ["P", 0.9638, 0.1285, 0.8229], ["O", 0.0512, 0.0111, 0.8803], ["O", 0.5653, 0.9568, 0.7961], ["O", 0.6133, 0.4774, 0.9269], ["O", 0.6969, 0.0086, 0.6438], ["O", 0.0796, 0.5952, 0.8689], ["O", 0.4802, 0.5055, 0.9658], ["O", 0.0634, 0.2432, 0.7179], ["O", 0.1387, 0.3213, 0.9663], ["O", 0.1674, 0.8086, 0.9677], ["O", 0.1736, 0.513, 0.7309], ["O", 0.8354, 0.6483, 0.6035], ["P", 0.3717, 0.9444, 0.7273], ["O", 0.1557, 0.0488, 0.7583], ["P", 0.3627, 0.0981, 0.6767], ["O", 0.8047, 0.5628, 0.6586], ["O", 0.5505, 0.0343, 0.6068], ["P", 0.1578, 0.3679, 0.7371], ["P", 0.0045, 0.2568, 0.9445], ["O", 0.184, 0.8705, 0.8745], ["Zn", 0.1664, 0.1386, 0.7237], ["O", 0.1404, 0.3061, 0.6041], ["P", 0.2943, 0.0724, 0.772], ["P", 0.7042, 0.128, 0.6254], ["Zn", 0.8167, 0.4586, 0.6243], ["P", 0.8399, 0.618, 0.7268], ["O", 0.4275, 0.0247, 0.698], ["O", 0.8433, 0.8402, 0.85], ["O", 0.4995, 0.5046, 0.6065], ["Zn", 0.4566, 0.2978, 0.6258], ["O", 0.3037, 0.7793, 0.8432], ["O", 0.1699, 0.6801, 0.9249], ["O", 0.2326, 0.0272, 0.9154], ["O", 0.816, 0.4453, 0.9184], ["O", 0.7749, 0.7135, 0.7406], ["O", 0.7251, 0.7762, 0.6542], ["Zn", 0.9447, 0.824, 0.9479], ["P", 0.133, 0.4115, 0.7942], ["P", 0.7276, 0.7021, 0.7727], ["O", 0.8598, 0.7623, 0.7898], ["O", 0.6612, 0.8229, 0.6032], ["P", 0.4758, 0.4925, 0.9332], ["O", 0.7852, 0.9302, 0.8949], ["O", 0.9931, 0.9831, 0.6054], ["Zn", 0.6225, 0.4391, 0.683], ["O", 0.9367, 0.6093, 0.748], ["O", 0.0115, 0.1395, 0.9284], ["O", 0.2965, 0.3298, 0.6447], ["O", 0.9886, 0.4931, 0.604], ["O", 0.6526, 0.8276, 0.6989], ["P", 0.113, 0.9209, 0.8967], ["O", 0.3407, 0.1702, 0.966], ["P", 0.6715, 0.368, 0.9316], ["O", 0.6752, 0.3468, 0.964], ["O", 0.0709, 0.6605, 0.6637], ["O", 0.3976, 0.0772, 0.7463], ["P", 0.8861, 0.9564, 0.8714]]}, "definitions": "The barrier for holes is the channel's valence edge less the insulator's, and that for electrons is the insulator's conduction edge less the channel's. By our own rule, the glass's valence edge passes over one filled level for every 20 anions, which in oxides usually puts it 0.2 to 0.7 eV under the highest, and with nitrogen can put it further. Its conduction edge passes over up to as many empty levels that are spread over fewer than ten atoms.", "run_times": ["r²SCAN and HSE06 on the channel's crystal (8 atoms): 8 s on 16 vCPUs (Intel Xeon).", "melt, quench and vibrations of the glass with PET-MAD, 6 runs (121 atoms): 2,062 to 3,114 s each on 4 vCPUs (AMD EPYC).", "r²SCAN relaxation of the glass in the DFT code, 6 runs (121 atoms): 176 to 872 s each on 16 vCPUs (AMD EPYC, Intel Xeon).", "levels of the glass in the DFT code, once with HSE06 and twice with dielectric-dependent PBE0, 6 runs (121 atoms): 403 to 931 s each on 16 vCPUs (AMD EPYC, Intel Xeon).", "melt and quench of the insulator on the channel with PET-MAD, 10 runs (290 atoms): 1,083 to 2,043 s each on 16 vCPUs (AMD EPYC, Intel Xeon).", "r²SCAN relaxation of the stack in the DFT code, 10 runs (386 atoms): 323 to 937 s each on 16 vCPUs (Intel Xeon)."]}